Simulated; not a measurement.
{"formula": "Cs2Sb2B2O7", "space_group": "P-3m1", "property": "band gap", "method": {"name": "HSE06, without phonons or spin–orbit coupling, but for the values that name the coupling", "program": "dft", "known_error": "In our tests on crystals other than halides to which it gave 4 to 6 eV, HSE06 missed 14 measured band gaps by 0.4 eV on average, nearly always too narrow, and 28 edges of absorption by as much, either way."}, "notes": ["HSE06's band edges were sought on its k-mesh, at points where the ground state's bands lie at or near their edges, and where its own levels pointed to a narrower gap. So a place that symmetry doesn't fix is usually taken from those bands, and is only rough.", "The change that spin–orbit coupling makes to the gap is from HSE06 made self-consistent with it.", "Coordinates of k are in the reciprocal axes of the conventional cell."], "values": {"band_gap_eV": 4.18, "gap_type": "indirect", "valence_top_at": "near k = (0.17, 0, 0.33)", "conduction_bottom_at": "K", "least_direct_gap_eV": 4.43, "least_direct_gap_at": "near k = (0.32, 0.32, 0)", "band_gap_with_spin_orbit_eV": 4.18, "least_direct_gap_with_spin_orbit_eV": 4.42}, "structure": {"cell": {"a": 5.245, "c": 9.227}, "sites": [["Cs", "2d", "1/3", "2/3", 0.3735], ["Sb", "2d", "1/3", "2/3", 0.8984], ["B", "2c", 0, 0, 0.156], ["O", "1a", 0, 0, 0], ["O", "6i", 0.1529, 0.8471, 0.7821]], "relaxed_in": "r²SCAN", "starting_structure": "a calculated one from the Open Quantum Materials Database"}, "ground_state": {"method": "r²SCAN", "program": "dft", "energy_above_hull_meV_per_atom": 44, "band_gap_eV": 3.45, "band_gap_with_spin_orbit_eV": 3.45, "magnetic_order": "none"}, "run_times": {"this_property": ["HSE06 single point with band energies, 2 runs (13 atoms, 36 k-points): 16 s (bands at 1 k-point) and 33 s (bands at 4 k-points) on 16 vCPUs (Intel Xeon).", "HSE06+SOC single point with band energies (13 atoms, 36 k-points, bands at 1 k-point): 2.6 min on 16 vCPUs (Intel Xeon).", "Together these used 55 vCPU-minutes."]}}